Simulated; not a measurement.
{"material": "amorphous Nb₅₀Zr₅₀ oxide", "nominal_atomic_percent": {"Nb": 15.38, "O": 69.23, "Zr": 15.38}, "how_its_cells_were_made": "The learned potential PET-MAD-S 1.6 cooled 6 melts of about 104 atoms (starting temperature 3700 to 4300 K) at 81 to 94 K/ps, with its pressure corrected to DFT's, to 45% of their starting temperature, and then to 300 K in a few ps. VASP, in r²SCAN+rVV10 without spin, then relaxed each glass's atoms and volume at 0 K. Springs kept the hot anions from pairing. So fast a quench leaves more disorder than a real glass has, and the composition may really crystallise or unmix.", "cell": "Number 6 of 6. One cell's values scatter about the glass's.", "atoms_in_the_cell": {"Nb": 16, "O": 72, "Zr": 16}, "structure": {"method": "A learned potential's quench, last relaxed in r²SCAN+rVV10 by our DFT code.", "cubic_cell_side_angstrom": 11.103, "positions_angstrom": {"Nb": [[2.91, 9.56, 1.32], [6.94, 6.51, 4.99], [5.75, 9.94, 9.97], [1.23, 3.95, 7.2], [7.28, 9.96, 7.09], [2.34, 7.13, 5.37], [8.03, 6.98, 9.81], [6.59, 5.08, 0.96], [4.02, 1.47, 7.0], [1.88, 4.05, 10.86], [10.87, 8.8, 10.7], [0.11, 2.65, 4.15], [9.95, 2.91, 10.42], [6.85, 1.84, 5.71], [2.11, 9.53, 7.82], [6.3, 1.86, 0.79]], "O": [[4.28, 9.51, 11.04], [8.28, 5.27, 1.99], [10.58, 4.19, 2.92], [1.11, 10.03, 9.41], [0.69, 2.41, 0.12], [2.96, 0.41, 8.23], [0.07, 10.39, 3.26], [9.79, 1.74, 3.08], [5.3, 9.75, 8.09], [6.89, 6.98, 0.68], [6.52, 7.91, 9.11], [7.31, 4.72, 4.56], [7.21, 9.46, 0.04], [10.85, 5.11, 7.12], [8.72, 6.45, 5.83], [6.9, 4.88, 7.51], [9.65, 7.39, 2.59], [2.39, 5.81, 6.83], [9.11, 6.76, 8.39], [3.19, 0.93, 5.5], [6.93, 7.39, 3.45], [3.16, 3.21, 7.08], [4.71, 1.59, 1.74], [9.42, 7.3, 0.08], [7.49, 5.22, 10.16], [5.94, 3.54, 10.84], [2.72, 5.85, 10.99], [11.09, 4.69, 10.92], [5.63, 0.64, 10.41], [1.25, 3.63, 5.34], [10.06, 8.99, 4.99], [9.68, 9.46, 9.5], [11.1, 1.05, 5.16], [2.51, 3.9, 1.6], [7.52, 1.77, 4.01], [1.92, 4.59, 8.98], [3.33, 8.29, 8.87], [8.06, 0.04, 5.8], [10.37, 0.96, 10.05], [0.73, 2.45, 8.21], [0.47, 6.94, 5.04], [0.98, 7.95, 7.57], [1.4, 10.31, 6.36], [6.76, 3.32, 2.04], [2.0, 8.83, 4.2], [2.91, 2.51, 10.43], [8.1, 9.88, 3.1], [1.6, 1.79, 3.22], [5.71, 0.51, 6.55], [2.29, 0.21, 0.3], [7.9, 2.59, 7.04], [5.31, 2.91, 5.63], [3.41, 8.43, 6.4], [8.85, 9.09, 7.22], [4.42, 5.94, 8.47], [4.98, 5.39, 1.75], [5.2, 6.22, 5.9], [9.67, 9.73, 0.9], [7.47, 10.71, 8.85], [3.53, 7.93, 1.91], [9.57, 3.48, 5.14], [8.03, 1.94, 10.13], [0.69, 7.3, 10.08], [0.96, 6.5, 2.18], [7.65, 0.72, 1.21], [3.03, 10.82, 2.7], [9.23, 3.8, 8.84], [9.18, 3.24, 0.88], [1.12, 9.03, 1.14], [6.56, 8.33, 6.25], [5.33, 2.78, 8.2], [3.1, 6.13, 4.06]], "Zr": [[7.06, 3.38, 9.03], [8.65, 11.0, 10.58], [1.68, 10.97, 4.4], [5.02, 7.7, 7.56], [9.3, 11.04, 4.06], [2.77, 1.72, 1.55], [8.51, 3.47, 3.14], [4.81, 4.53, 7.07], [1.41, 1.03, 9.73], [8.07, 8.4, 1.78], [2.25, 6.6, 9.02], [0.15, 8.33, 3.39], [8.91, 4.5, 6.77], [3.02, 5.99, 2.01], [10.34, 5.65, 1.56], [10.17, 7.7, 6.56]]}}, "density": {"method": "The volume that VASP's r²SCAN+rVV10 gave after the learned potential's quench.", "known_error": "It was 4% from the measured density (root mean square) in 45 oxide glasses and dense films.", "g_per_cm3": 4.97}, "thermal_conductivity": {"method": "Calculated by the harmonic theory of Allen and Feldman, in r²SCAN+rVV10 without spin, by our plane-wave PAW DFT code. That relaxed the cell's atoms again at its volume, to 0.003 eV/Å, and found its force constants by perturbation theory, at 500 eV and Γ. They were interpolated to 4×4×4 wavevectors, with the long-ranged forces of the Born charges. A mode's diffusivity sums its couplings to the others by the heat flux, and we gave that sum's delta function a Gaussian's standard deviation of 1.1 meV, which is four spacings of the lower half of the modes. The modes have Bose–Einstein statistics, and the structure is frozen at every temperature. Anharmonicity, the long free paths of sound waves, any electrons' heat and a film's interfaces are left out.", "known_error": "It usually reads low, and it failed its check on films. For about 55 bulk oxide glasses at room temperature, it gave a median 0.8 of the measured value, and 0.65 to 1.1 for eight in ten. About a quarter of those were measured as diffusivities, which we multiplied by our own heat capacities. For 19 oxide and nitride films the median was 0.8 too, but that range was 0.5 to 1.6, and it predicted the changes between one laboratory's films no better than assuming none. In–Zn and In–Ga–Zn oxides read 0.45 to 0.75, and no oxide of Hf or Zr could be checked. Other temperatures are nearly unchecked, and the cold values can be much lower still, as Si₃N₄'s was at 100 K.", "at_300_k_w_per_m_k": 0.866, "along_x_y_and_z_at_300_k_w_per_m_k": [0.872, 0.955, 0.771], "by_temperature_w_per_m_k": {"100 K": 0.419, "150 K": 0.59, "200 K": 0.713, "250 K": 0.802, "300 K": 0.866, "400 K": 0.947, "500 K": 0.993, "600 K": 1.02}}, "dielectric_response": {"method": "Perturbation theory in r²SCAN+rVV10 by our DFT code, on a shifted 2×2×2 mesh, with the ions' part from the harmonic modes at Γ. One soft mode can dominate that part in a cell.", "known_error": "These weren't themselves checked against measurements. In 356 oxide cells both constants were a median 2% above those of a method in VASP, whose static constant erred by about 25% against measured oxides. That one was 1.6 to 1.8 times too high for five of nine films with much La or Zr, and only 0.4 to 0.6 of the four highest measured constants, those of Nb₂O₅, SrTa₂O₆, LaLuO₃ and a bismuth borate.", "electronic_dielectric_constant": 4.69, "static_dielectric_constant": 25.0, "mean_born_charges_e": {"Nb": 5.87, "O": -2.52, "Zr": 5.47}}, "run_times": ["r²SCAN+rVV10 relaxation, perturbation theory with a field and Allen–Feldman sums in our DFT code (104 atoms): 604 s on 16 vCPUs (AMD EPYC)."]}